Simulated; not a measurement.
{"formula": "FeP3O11", "space_group": "C2/c", "property": "electric field gradients and quadrupole couplings", "method": {"name": "r²SCAN+U (U = 2.5 eV on Fe)", "program": "dft", "known_error": "In our tests on 74 crystals, none a known magnet or with a U, 83 quadrupole couplings lay typically 10% from the measured ones, but small ones can be far off, and in four salts with nearly degenerate d orbitals Fe's Mössbauer splittings were mostly 1.6 to 3 times too large."}, "notes": ["The gradients are for atoms at rest. Vzz is the tensor's principal value of largest size. A coupling is the size of eQVzz/h, for the isotope's tabulated quadrupole moment Q (Stone, IAEA, INDC(NDS)-0833, 2021). A site's number counts its element's sites in the structure's order.", "The gradients are those of the magnetic state, whose order, uneven filling of the orbitals or slight distortion can give a site a gradient or an asymmetry that the structure's symmetry forbids. Where it makes a site's atoms differ, the largest is given. An NQR line leaves out the hyperfine field of that order, which would split it.", "The remaining notes are on the crystal's structure and ground state.", "In our tests on oxides, the gap in r²SCAN with a U missed measured ones by 0.5 eV on average, and was about as often too wide as too narrow.", "r²SCAN+U can choose the wrong magnetic order, or give one to a crystal that really has none."], "caution": "Some of these results are doubtful; see the notes after them.", "values": {"sites": {"Fe": {"Vzz_1e21_V_per_m2": -1.28, "asymmetry": 0.88}, "P1": {"Vzz_1e21_V_per_m2": -7.57, "asymmetry": 0.64}, "P2": {"Vzz_1e21_V_per_m2": -6.38, "asymmetry": 0.63}, "O1": {"Vzz_1e21_V_per_m2": -40.3, "asymmetry": 0.41, "Vzz_axis": "at 87° to its shortest bond (to O)", "isotope": "17O", "quadrupole_coupling_size_MHz": 24.9, "highest_NQR_line_MHz": 7.25}, "O2": {"Vzz_1e21_V_per_m2": 12.8, "asymmetry": 0.55, "Vzz_axis": "at 28° to its shortest bond (to P)", "isotope": "17O", "quadrupole_coupling_size_MHz": 7.94, "highest_NQR_line_MHz": 2.26}, "O3": {"Vzz_1e21_V_per_m2": 9.26, "asymmetry": 0.22, "Vzz_axis": "at 13° to its shortest bond (to P)", "isotope": "17O", "quadrupole_coupling_size_MHz": 5.73, "highest_NQR_line_MHz": 1.7}, "O4": {"Vzz_1e21_V_per_m2": 25.5, "asymmetry": 0.58, "Vzz_axis": "towards a neighbouring O", "isotope": "17O", "quadrupole_coupling_size_MHz": 15.8, "highest_NQR_line_MHz": 4.48}, "O5": {"Vzz_1e21_V_per_m2": 10.0, "asymmetry": 0.06, "Vzz_axis": "towards a neighbouring P", "isotope": "17O", "quadrupole_coupling_size_MHz": 6.19, "highest_NQR_line_MHz": 1.86}, "O6": {"Vzz_1e21_V_per_m2": 9.04, "asymmetry": 0.19, "Vzz_axis": "at 13° to its shortest bond (to P)", "isotope": "17O", "quadrupole_coupling_size_MHz": 5.6, "highest_NQR_line_MHz": 1.67}}}, "structure": {"cell": {"a": 12.138, "b": 7.691, "c": 9.077, "beta": 108.86}, "sites": [["Fe", "4c", 0.25, 0.25, 0], ["P", "4e", 0, 0.6806, 0.25], ["P", "8f", 0.1651, 0.4097, 0.2941], ["O", "4e", 0, 0.1815, 0.25], ["O", "8f", 0.0775, 0.4506, 0.686], ["O", "8f", 0.0781, 0.2224, 0.8858], ["O", "8f", 0.083, 0.29, 0.3632], ["O", "8f", 0.2179, 0.3085, 0.1955], ["O", "8f", 0.241, 0.5023, 0.9379]], "relaxed_in": "r²SCAN+U (U = 2.5 eV on Fe)", "starting_structure": "a calculated one from the Alexandria database"}, "ground_state": {"method": "r²SCAN+U", "program": "dft", "energy_above_hull_meV_per_atom": 129, "magnetic_order": "antiferromagnetic"}, "notes_on_the_results": {"notes": ["By Löwdin's projections, O1's p orbital along the axis of Vzz holds 1.97 electrons, and the two across it 1.08 each on average; O2's p orbital along the axis of Vzz holds 1.48 electrons, and the two across it 1.79 each on average; O4's p orbital along the axis of Vzz holds 1.08 electrons, and the two across it 1.76 each on average. These counts move charge from anions to cations, so they compare only between sites with like neighbours, and to about 0.03 electron. In our tests such counts followed large changes of a gradient, but not always those of about 10%.", "Where the asymmetry is near 1, Vzz's sign and axis say little."]}, "run_times": {"this_property": ["r²SCAN+U single point with electric field gradients (30 atoms, 108 k-points, spin-polarised): 49 s on 16 vCPUs (AMD EPYC).", "r²SCAN+U single point (30 atoms, 108 k-points, spin-polarised): 74 s on 16 vCPUs (AMD EPYC).", "Together these used 33 vCPU-minutes."]}}